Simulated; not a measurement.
{"formula": "Ba2Sc2O5", "space_group": "Pbam", "property": "band gap", "method": {"name": "HSE06, without phonons or spin–orbit coupling, but for the values that name the coupling", "program": "dft"}, "notes": ["HSE06's band edges were sought on its k-mesh, at points where the ground state's bands lie at or near their edges, and where its own levels pointed to a narrower gap. So a place that symmetry doesn't fix is usually taken from those bands, and is only rough.", "Coordinates of k are in the reciprocal axes of the conventional cell."], "values": {"band_gap_eV": 4.17, "gap_type": "indirect", "valence_top_at": "zone-boundary point k = (0.5, 0.5, 0.5)", "conduction_bottom_at": "zone-boundary point k = (0, 0, 0.5)", "least_direct_gap_eV": 4.32, "least_direct_gap_at": "near k = (0.1, 0.06, 0.5)", "band_gap_with_spin_orbit_eV": 4.17}, "structure": {"cell": {"a": 5.967, "b": 11.801, "c": 3.999}, "sites": [["Ba", "4g", 0.2341, 0.1263, 0], ["Sc", "4h", 0.2365, 0.8674, 0.5], ["O", "2b", 0, 0, 0.5], ["O", "4g", 0.1932, 0.4011, 0], ["O", "4h", 0.0208, 0.7417, 0.5]], "relaxed_in": "r²SCAN", "starting_structure": "a calculated one from the Materials Project"}, "ground_state": {"method": "r²SCAN", "program": "dft", "energy_above_hull_meV_per_atom": 18, "band_gap_eV": 3.13, "magnetic_order": "none"}, "notes_on_the_results": {"notes": ["Spin–orbit coupling doesn't change the gap in r²SCAN on this structure, and so is taken not to change HSE06's."], "on_the_method": {"known_error": "In our tests on crystals other than halides to which it gave 4 to 6 eV, HSE06 missed 14 measured band gaps by 0.4 eV on average, nearly always too narrow, and 28 edges of absorption by as much, either way."}}, "run_times": {"this_property": ["HSE06 single point with band energies (18 atoms, 30 k-points, bands at 4 k-points): 75 s on 16 vCPUs (AMD EPYC).", "r²SCAN+SOC single point with band energies (18 atoms, 32 k-points, with a search for the band edges): 4.0 min on 16 vCPUs (AMD EPYC).", "Together these used 84 vCPU-minutes.", "Of these, the runs added for a study of the band edges with spin–orbit coupling used 64 vCPU-minutes."]}}